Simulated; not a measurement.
{"formula": "Y3BiO6", "space_group": "R-3", "property": "orbital make-up of the electronic states", "method": {"name": "r²SCAN, with Löwdin's projections of the states", "program": "our DFT code", "known_error": "In our tests on 61 crystals, our DFT code and VASP agreed within 0.05 eV on a centre and 1 point on a share nine times in ten, but another choice of orbitals often changes a share by 10 to 60% of itself, and typically moves a centre by 0.1 eV, or by 0.3 for an early metal's d and 0.7 for a metal's p."}, "notes": ["Our DFT code projects the states on free atoms' orbitals, made orthogonal by Löwdin's method, and our own script averages over energy, so counts and shares are approximate.", "A shell's centre is the mean energy of the middle 80% of its filled states, over all its element's atoms, and its marks are the means around their 10% and 90% points. Its count includes its share of the bonds, so a formally empty shell has one too.", "What a shell has below the lowest energy that is counted, as in the 2s bands of N, O and F, is left out, so its count can be short.", "Energies are from the valence-band top, and states are counted down to −12 eV, or −17 for Bi 6s. A shell may have gaps between its marks, so its centre is a mean and needn't be a level. Weight in a distant band can pull a mark far out, and the centre too.", "The shares of the highest filled and the lowest empty state are means over any states that are degenerate with them. Those within 0.3 eV can differ, since a flatter band nearby can outweigh that state.", "The rest of the states lies in shells that aren't named, such as most elements' outer s, or in no orbital, as between the atoms. Most metals' empty p shells aren't projected on, so their neighbours' counts and shares take in part of that weight.", "The d shell of Y is wide enough to take in part of the neighbours' states, so its weight in the filled states can be too high.", "These states are calculated without spin–orbit coupling, which would split Bi 6p.", "The remaining notes are on the crystal's structure and ground state.", "With spin–orbit coupling a gap in r²SCAN is usually too narrow, so it needn't be nearer the real one than the gap without."], "values": {"filled_shells": {"Y 4d": {"electrons_per_atom": 1.2, "centre_eV": -3.44, "lower_mark_eV": -4.8, "upper_mark_eV": -2.1}, "Bi 6s": {"electrons_per_atom": 1.8, "centre_eV": -8.11, "lower_mark_eV": -10.0, "upper_mark_eV": -0.3}, "Bi 6p": {"electrons_per_atom": 1.3, "centre_eV": -4.43, "lower_mark_eV": -5.0, "upper_mark_eV": -3.1}, "O 2p": {"electrons_per_atom": 5.0, "centre_eV": -2.94, "lower_mark_eV": -4.5, "upper_mark_eV": -1.7}}, "shares_within_0.3_eV_of_the_valence_band_top_percent": {"O 2p": 71, "Bi 6s": 20, "Y 4d": 5, "the rest": 3}, "shares_within_0.3_eV_of_the_conduction_band_bottom_percent": {"Bi 6p": 44, "O 2p": 20, "Y 4d": 17, "the rest": 19}, "shares_of_the_highest_filled_state_percent": {"O 2p": 73, "Bi 6s": 20, "Y 4d": 4, "Bi 6p": 1, "the rest": 3}, "shares_of_the_lowest_empty_state_percent": {"Bi 6p": 47, "O 2p": 20, "Y 4d": 14, "the rest": 19}}, "structure": {"cell": {"a": 9.685, "c": 11.482}, "sites": [["Y", "18f", 0.0384, 0.2647, 0.2102], ["Bi", "3a", 0, 0, 0], ["Bi", "3b", 0, 0, 0.5], ["O", "18f", 0.023, 0.2253, 0.4017], ["O", "18f", 0.028, 0.1892, 0.8623]], "relaxed_in": "r²SCAN", "starting_structure": "a calculated one from the Alexandria database"}, "ground_state": {"method": "r²SCAN", "program": "our DFT code", "energy_above_hull_meV_per_atom": 90, "magnetic_order": "none"}, "notes_on_the_results": {"notes": ["The remaining notes are on the crystal's structure and ground state.", "Without spin–orbit coupling, a wide gap in r²SCAN of an oxide of Bi is typically within about 10% of the measured edge of absorption."]}, "run_times": {"this_property": ["Our DFT code, r²SCAN single point with density of states (20 atoms, 4×4×4 k-mesh, 8×8×8 k-mesh for the density of states): 22 s on 16 vCPUs (AMD EPYC)."]}}